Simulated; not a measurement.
{"formula": "Ca2Ir2ZnAl3", "space_group": "Cm", "property": "orbital make-up of the electronic states", "method": {"name": "r²SCAN, with Löwdin's projections of the states", "program": "our DFT code", "known_error": "In our tests on 61 crystals, our DFT code and VASP agreed within 0.05 eV on a centre and 1 point on a share nine times in ten, but another choice of orbitals often changes a share by 10 to 60% of itself, and typically moves a centre by 0.1 eV, or by 0.3 for an early metal's d and 0.7 for a metal's p."}, "notes": ["Our DFT code projects the states on free atoms' orbitals, made orthogonal by Löwdin's method, and our own script averages over energy, so counts and shares are approximate.", "A shell's centre is the mean energy of the middle 80% of its filled states, over all its element's atoms, and its marks are the means around their 10% and 90% points. Its count includes its share of the bonds, so a formally empty shell has one too.", "In our tests against measurement (in arXiv:1505.05245 and arXiv:2007.11150), r²SCAN put the d states of Zn and Cd 1.6 to 3.2 eV too high.", "Energies are from the Fermi level, and states are counted down to −12 eV, or −17 for Zn 3d and Al 3p. A shell may have gaps between its marks, so its centre is a mean and needn't be a level. Weight in a distant band can pull a mark far out, and the centre too.", "Densities of states are of both spins, and are converged to about 5%, except beside narrow peaks and in dips. Those at the Fermi level are averaged over about 0.1 eV, so beside a steep edge they take in its tail.", "The rest of the states lies in shells that aren't named, such as most elements' outer s, or in no orbital, as between the atoms. Most metals' empty p shells aren't projected on, so their neighbours' counts and shares take in part of that weight.", "The empty d shell of Ca is projected on for the shares, and not for the counts.", "The d shell of Ca is wide enough to take in part of the neighbours' states, so its weight at the Fermi level can be too high.", "These states are calculated without spin–orbit coupling, which would split Ir 5d."], "values": {"filled_shells": {"Ir 5d": {"electrons_per_atom": 8.5, "centre_eV": -2.73, "lower_mark_eV": -4.5, "upper_mark_eV": -1.3}, "Zn 3d": {"electrons_per_atom": 10.0, "centre_eV": -7.23, "lower_mark_eV": -7.4, "upper_mark_eV": -6.8}, "Al 3p": {"electrons_per_atom": 2.4, "centre_eV": -3.01, "lower_mark_eV": -6.5, "upper_mark_eV": -0.3}}, "states_at_the_fermi_level_per_eV_per_atom": 0.47, "mean_states_per_eV_per_atom_in_ranges_from_the_fermi_level": {"−1.5 to 0 eV": 0.46, "−0.3 to 0 eV": 0.55, "0 to 0.3 eV": 0.44, "0 to 1.5 eV": 0.41}, "shares_at_the_fermi_level_percent": {"Al 3p": 44, "Ir 5d": 20, "Ca 3d": 16, "the rest": 19}, "states_at_the_fermi_level_per_eV_per_atom_of_its_element": {"Ca 3d": 0.31, "Ir 5d": 0.38, "Zn 3d": 0.016, "Al 3p": 0.56}}, "structure": {"cell": {"a": 10.654, "b": 4.138, "c": 7.226, "beta": 90.29}, "sites": [["Ca", "2a", 0, 0, 0], ["Ca", "2a", 0.111, 0, 0.4975], ["Ir", "2a", 0.2718, 0, -0.0005], ["Ir", "2a", 0.8341, 0, 0.5094], ["Zn", "2a", 0.3905, 0, 0.3099], ["Al", "2a", 0.3825, 0, 0.69], ["Al", "2a", 0.724, 0, 0.8124], ["Al", "2a", 0.7344, 0, 0.1932]], "relaxed_in": "r²SCAN", "starting_structure": "a calculated one from the Open Quantum Materials Database"}, "ground_state": {"method": "r²SCAN", "program": "our DFT code", "energy_above_hull_meV_per_atom": 57, "magnetic_order": "none"}, "notes_on_the_results": {"notes": ["Within 1.5 eV of the Fermi level the density of states, per eV and atom and averaged over about 0.1 eV, is highest (0.57) at −0.20 eV. Within 1.5 eV of the Fermi level it is lowest (0.30) at −1.40 eV."]}, "run_times": {"this_property": ["Our DFT code, r²SCAN single point with density of states, 2 runs (8 atoms, 405 k-points, 2,601-point k-mesh for the density of states): 47 to 58 s each on 16 vCPUs (AMD EPYC).", "Of these, the runs added for the analysis of the shells (methods run: r²SCAN) used 13 vCPU-minutes.", "Of these, the runs added for the analysis of the Fermi level (methods run: r²SCAN) used 15 vCPU-minutes.", "A calculation may also rest on runs that weren't added for it."]}}